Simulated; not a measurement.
{"formula": "K4P3", "space_group": "Cmcm", "property": "relaxed structure and formation energy", "method": {"name": "r²SCAN+rVV10", "program": "dft", "known_error": "On compounds with a large volume per atom in our tests, it missed measured formation enthalpies by 0.06 eV per atom and volumes by 1.7% on average. Its competing phases and elements may have used one too. Put on one zero, their energies agreed within 0.13 meV per atom in nine of ten, but about one magnetic run in fifty ended in another state."}, "notes": ["A learned potential took the relaxation's first steps, and DFT finished it. No distortion of lower symmetry was looked for, except any that an order of spins or orbitals brings, so the crystal may be unstable against one.", "The hull is built from a list of measured and predicted phases of these elements, in the same method. Most of those were relaxed by a learned potential and then loosely by DFT, which in a few left the potential's cell as it was.", "The states at the Fermi level are averaged over about 0.1 eV.", "A label such as K1 counts that element's sites, in the structure's order.", "The formation energy is relative to bcc K and black P (measured enthalpies usually start from red P or else from white P, which lies higher).", "Our list of phases has no other structure of this formula, so none was compared."], "values": {"formation_energy_eV_per_atom": -0.526, "energy_above_hull_meV_per_atom": 6, "cohesive_energy_eV_per_atom": 2.57, "band_gap_eV": 0.0, "states_at_fermi_level_per_eV_per_atom": 0.29, "unenhanced_sommerfeld_coefficient_mJ_per_K2_per_mol_of_atoms": 0.68, "density_g_per_cm3": 2.02, "volume_Å3_per_atom": 29.3, "magnetic_order": "none", "dimensions_of_bonding": 3, "is_polar": false, "nearest_neighbours_Å": {"P–P": 2.18, "K–P": 3.29}, "neighbours": {"K1": "4 P at 3.34 Å [KP₄ square, angles 84 to 96°]", "K2": "7 P (4 at 3.29, 2 at 3.31 and 1 at 3.41 Å)", "K3": "6 P at 3.30 to 3.55 Å", "P1": "2 P at 2.18 Å (118° apart) and 7 K (2 at 3.31, 4 at 3.39 and 1 at 3.41 Å)", "P2": "1 P at 2.18 Å and 8 K at 3.29 to 3.55 Å"}, "shortest_distances_of_other_pairs_Å": {"K–K": 3.67}, "lowest_mixture_of_other_formulas": [{"formula": "K5P4", "space_group": "C2/m", "share_of_atoms": 0.918, "formation_energy_eV_per_atom": -0.547, "structure_is_by_analogy": true}, {"formula": "K3P", "space_group": "P6_3/mmc", "share_of_atoms": 0.082, "formation_energy_eV_per_atom": -0.36, "structure_is_from": "the Materials Project"}], "energy_above_that_mixture_meV_per_atom": 6}, "measured": ["Measured at an unlisted temperature: a = 5.049 Å, b = 11.197 Å and c = 14.788 Å (Angewandte Chemie (German Edition) 101, 98, 1989; COD 1539579). The relaxed volume is 1.9% smaller. In the measured cell, the relaxed fractional coordinates put every atom within 0.01 Å of its measured place.", "Measured: volume 29.86 Å³/atom (diffraction)."], "structure": {"cell": {"a": 4.96, "b": 11.22, "c": 14.744}, "sites": [["K", "4a", 0, 0, 0], ["K", "4c", 0, 0.0191, 0.25], ["K", "8f", 0, 0.3077, 0.1102], ["P", "4c", 0, 0.7151, 0.25], ["P", "8f", 0, 0.385, 0.6234]], "relaxed_in": "r²SCAN+rVV10", "before_relaxation": {"source": "a measured one from the Crystallography Open Database", "space_group": "Cmcm", "cell": {"a": 5.049, "b": 11.197, "c": 14.788}, "sites": [["K", "4a", 0, 0, 0], ["K", "4c", 0, 0.0195, 0.25], ["K", "8f", 0, 0.3078, 0.1104], ["P", "4c", 0, 0.7156, 0.25], ["P", "8f", 0, 0.3847, 0.6234]]}}, "notes_on_the_results": {"notes": ["The relaxed crystal is itself among the listed phases, one from the Materials Project, and the Materials Project or the COD lists a sample in its space group.", "No moments survive from a start with parallel spins.", "Its electrons could fill whole bands, but these overlap the next by at least 0.88 eV."]}, "run_times": {"relaxation_and_ground_state": ["r²SCAN+rVV10 single point, 2 runs (14 atoms): 15 s (96 k-points, light settings) and 37 s (24 k-points, spin-polarised) on 4 vCPUs (AMD EPYC).", "r²SCAN+rVV10 single point, 2 runs (14 atoms): 11 s (96 k-points, spin-polarised, light settings) and 12 s (240 k-points) on 16 vCPUs (AMD EPYC).", "r²SCAN+rVV10 relaxation (14 atoms, 96 k-points, 5 steps): 13 s on 16 vCPUs (AMD EPYC).", "r²SCAN+rVV10 single point with band energies (14 atoms, 120 k-points, bands at 124 k-points): 14 s on 16 vCPUs (AMD EPYC).", "Together these used 17 vCPU-minutes."]}}